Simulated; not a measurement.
{"title": "Selective deposition: MoO₂Cl₂ [dichlorodioxomolybdenum] on a layer of the inhibitor Hacac [acetylacetone (enol)] on bare Mo(110)", "layer": {"each_molecule_binds_by": "Hacac → C₅H₇O₂* + ½ H₂", "molecules_in_the_full_cell": 5, "molecules_per_nm2": 3.3, "note": "The layer is taken as given here, whether or not it would form and last at a process's temperature."}, "notation": "A star marks what is bound to the surface, and an inhibitor's group is written as its formula in square brackets.", "series": [{"series": "Selective deposition: MoO₂Cl₂ [dichlorodioxomolybdenum] on a layer of Hacac [acetylacetone (enol)] on each surface", "what_changes": "the surface"}, {"series": "Selective deposition: each precursor on a layer of Hacac [acetylacetone (enol)] on bare Mo(110)", "what_changes": "the precursor"}, {"series": "Selective deposition: MoO₂Cl₂ [dichlorodioxomolybdenum] on a layer of each inhibitor on bare Mo(110)", "what_changes": "the inhibitor"}], "method": {"slab": "The slab was cut from the bulk crystal, with 4 atomic layers. The lowest 2 are held at the bulk's places. Its pattern was then repeated in a wider cell. Learned potentials proposed the layer's packing. For this record DFT relaxed all but the 44 held atoms of the slab's 158 (Mo₈₈C₂₅H₃₅O₁₀), in a periodic cell of 12.96 by 13.34 Å at 117° (1.54 nm²) that is 27.5 Å high. Those atoms and that height are the full layer's.", "dft": "Plane-wave PAW DFT, with a cutoff of 540 eV (around which the plane waves fade out), a 2×2 mesh of k-points shifted from Γ by 0.5 and 0.5 of a step, Gaussian smearing of 0.2 eV and a dipole correction. Each gas is one molecule in a box, at the same cutoff. Structures were converged on r²SCAN+rVV10's own forces, to 0.05 eV/Å, or at worst 0.1, unless a doubt says otherwise, by our optimiser, in which a learned potential only chooses the next point. Each energy is then a single point with a search for lower electronic states, magnetic ones included. The values in optB88-vdW and rev-vdW-DF2 are such single points on r²SCAN+rVV10's structures, and not those methods' own minima or saddles.", "search": "The structures were proposed by the potential PET-MAD (PET-MAD-S 1.6, learned from r²SCAN without spin), with D3(BJ) added. For binding, the whole precursor was dropped on the layer from up to 32 starts, and the lowest were briefly annealed with the layer. A reaction's own start counts as bound too, unless the potential's way in to it has a hump that would hinder it. A lower start behind such a hump is noted, or listed as a reaction if it binds by over 1.8 eV. Each search's energies count from the lowest, in DFT, of a few forms of the layer alone, among them any lower one that it had itself made. These reactions were searched, unless a note says otherwise: the sort that is fastest on the clean face and up to two others, at the roomiest places that the layer leaves, and the likeliest of a few sorts of attack on the inhibitor. For each, the precursor was lowered into the layer from up to 32 starts, held with its bonds half made, and annealed. The lowest structures were climbed to saddles, or scanned along those bonds. Where the top was low, the precursor was also drawn back out by stages, to look for a higher point on its way in. DFT then converged the best path's top and its products, but didn't follow the path between them. A saddle has a negative curvature in DFT along the reacting bonds, and may have soft unstable motions besides. Where none was reached, the top is a structure that springs held, without the springs' energy, which can lie above or below the true saddle. Where the way in has a top too, the values are for the one whose free energy at 500 K is estimated to be higher, and each rate takes whichever is higher by its own method and temperature. A second learned potential also annealed some of the best structures, and its structure is used where DFT found that clearly lower. A lower pose or path, or another reaction altogether, may exist.", "warnings": "The optimiser's points go through the program's interface for dynamics, which can warn of a trajectory's energy whenever the search jumps to an unrelated structure. A real change of electronic state at a given structure shows against its single point, and is then listed as a doubt.", "states": "All of these are r²SCAN+rVV10's, unless a key names another method. An atom's number is its place in the cell, and a bonded neighbour is any atom within about 1.3 times the sum of the covalent radii, which at a saddle can be a mere contact. Energies count from the surface before the step, with any arriving gas far away. Atoms' moments are Hirshfeld's. The dipole is the whole cell's, and is positive where its positive end is on top. The room above a site is the mean distance to the inhibitors' nearest heavy atom from points 1.5, 3 and 4.5 Å above it, each counted up to 6 Å. Positions are those of the precursor and the atoms that hold it, with the vacuum along +z.", "rates": "Rates are by transition-state theory, from each named method's energies on r²SCAN+rVV10's structures, with a value for each temperature. The spread is the range of the methods' logarithms. rev-vdW-DF2 and optB88-vdW are close kin, so their agreement shows little. Gases are ideal, with their translation, rigid rotation, symmetry number and spin. Vibrations from the clean face are r²SCAN+rVV10's harmonic ones for the same sort of state without the inhibitor, so they leave out any entropy that crowding takes. Estimated vibrations come from a rule of ours, which turns a gas's rigid motions into soft vibrations and is fitted to calculated ones, so their prefactors are only typical ones. On 919 calculated states, most of them outside that fit, it misses the free energy's thermal part by 12% on average (about 13-fold in a rate at 280 °C), and by far more with bulky ligands, so it's shifted to match a like calculated state where there is one. Every site is taken to cover 0.2 nm², to match the calculated one, to ignore its neighbours and to trap each molecule that strikes it while it's empty. Desorption follows from that by detailed balance. “At once” marks a constant over kT/h, about 10¹³ s⁻¹, where this theory fails and no spread is given. A reaction's rate is how fast an unreacted site is converted for good, if that were its only reaction. A product can fall back until its by-product leaves, or until a further step uses it up, which is assumed to take a second. Only the time that a site spends unreacted is counted, so a rate can exceed that step's. The rate includes the wait for a molecule, so it can't exceed the collisions, and methods that all reach that limit may still differ on the barrier. Tunnelling, other conformers and a weakly bound molecule's free gliding are left out, so the spread isn't the whole error. These are single steps on an ideal face, and not rates of growth."}, "known_errors": ["This method's transition states missed our check against measurements: r²SCAN+rVV10 put 18 of 19, mostly of small molecules on silicon and metals, lower against the gas than experiments do, and was off by 0.38 eV on average (76% of their mean size, or 3.7 decades in a rate at 250 °C), and rev-vdW-DF2 by 0.30 eV (59%). A second check judged r²SCAN+rVV10's mean errors by pass marks that we fixed beforehand. Its measurements are mostly of small molecules, and its desorptions mostly of weakly bound ones, near 200 K. The 55 free-energy barriers to desorption from metals were 22% off, mostly too high, which passes, but is no better than guessing one value for all (rev-vdW-DF2 was 30% off, mostly too low, and misses). Without Au and Ag r²SCAN+rVV10's error is 32%, which would miss. The 31 on bare oxides and graphite were 18% off, which passes (rev-vdW-DF2 was 29% off, and misses). The 20 prefactors of desorption were 1.5 decades off, mostly too high, which only just passes, but is no better than guessing one value for all. The 16 free-energy barriers to a first reaction on metals were 26% off, mostly too low, which misses (rev-vdW-DF2 was 26% off, mostly too low, and misses). The 14 free-energy barriers to a layer's decomposition on metals were 51% off, mostly too high, which misses, and is no better than guessing one value for all (rev-vdW-DF2 was 50% off, and misses). The worst was four times too high, in a perfect layer that left its fragments no free site, and 3 more layers gave no value. The 10 chances that a precursor reacts at a collision were 4.2 decades off, too high in 8, which misses, and is no better than guessing one value for all (rev-vdW-DF2 was 4.0 decades off, too high in 8, and misses). About half of those references are our estimates from the dose that saturates a face, whereas the calculation is for its best site. The 12 chances that H₂ or CH₄ reacts at a collision with a metal were 1.6 decades off, too high in 12, which passes (rev-vdW-DF2 was 1.0 decades off, too high in 10, and passes). The 43 full layers' densities were 27% off, which misses. On metals the outcome was right for 42 of 43 molecules that react on heating, and 18 of 27 that leave whole, which misses. Another 5 of its slowest cases hadn't ended. No rate was checked for a precursor of Mo, Ru or Hf, on a native oxide, or for any precursor on a layer.", "The layer is one packing in a small periodic cell, on an ideal slab, and a missing molecule repeats in every cell. A real layer has a range of gaps, and boundaries and dirt, and can spread aside to make room. A co-reactant can also change it, as by hydrolysing a silane's remaining ligands. So these numbers don't say whether a real film grows. No barrier in a layer has been checked against a measurement.", "Forty cases on layers were searched again, from another seed and with twice the effort. In r²SCAN+rVV10, 76 bound states moved by 0.06 eV on average (5% of the binding), and three were lower by 0.2 to 0.9 eV. 126 reactions' tops moved by 0.15 eV (13% of their mean distance from the gas's level): 12 were lower by 0.2 to 1.3 eV, and 14 higher by 0.2 to 1.0. So the fastest rate at 250 °C moved over a hundredfold on 17 of 75 faces. Both searches share their potentials and their rules for sites, and can miss the same path.", "Outside the rates, energies are electronic ones, extrapolated to no smearing, with no zero-point, thermal or entropy terms and no spin–orbit coupling. They hold for this slab and coverage, and the slab's size wasn't varied for this case.", "These are calculated steps on ideal slabs, and no forecast of whether or where a film grows, even where the methods agree. A rule that we built on such steps called 22 of 50 published cases of selective deposition rightly (44%), where always saying “no selectivity” gets 25."], "on_the_full_layer": {"the_layer_alone": {"room_above_the_roomiest_site_Å": 2.3, "work_function_eV": 3.09, "dipole_e_Å": 1.48}, "binding": {"doubts": ["Some of these results are doubtful; see the notes after them."], "value": {"quantity": "adsorption energy of the whole precursor, which is negative where it binds", "eV": {"r²SCAN+rVV10": -0.79, "optB88-vdW": -0.83, "rev-vdW-DF2": -0.66}, "agreement": "The slab's 3 methods with dispersion agree on the sign, and span 0.17 eV, or 22% of r²SCAN+rVV10's value."}, "held_by": "the charge that it has traded with the surface, with no bond or hydrogen bond, going by distances", "shortest_distances_Å": {"its O to an inhibitor's H": 2.43}, "height_of_its_Mo_above_the_undisturbed_layer's_highest_heavy_atom_Å": 2.1, "bader_charge_of_the_bound_molecule_e": -0.5, "notes_on_the_results": {"doubts": ["The bound precursor is partly or wholly an ion, with no bond to the face or the layer. Such ions repel, so this binding holds only for about one to a cell, and doesn't show that they would fill the sites. No hybrid checked that transfer of charge, which semilocal functionals tend to overstate."]}}, "reactions": [{"sort": "scission of its Mo–Cl bond", "equation": "MoO₂Cl₂ → MoO₂Cl* + Cl*", "outcome": "DFT converged a saddle. On the way in between the inhibitors, the potential found no hump that lay above both its own top of the reaction and a level 1.1 eV under the gas.", "doubts": ["Some of these results are doubtful; see the notes after them."], "values": [{"quantity": "energy of the saddle, from the layer and the gas apart", "eV": {"r²SCAN+rVV10": 0.43, "optB88-vdW": 0.51, "rev-vdW-DF2": 0.67}, "agreement": "The slab's 3 methods with dispersion agree on the sign, and span 0.24 eV, or 56% of r²SCAN+rVV10's value."}, {"quantity": "barrier, from the bound precursor to the saddle", "eV": {"r²SCAN+rVV10": 1.22, "optB88-vdW": 1.34, "rev-vdW-DF2": 1.33}, "agreement": "The slab's 3 methods with dispersion span 0.12 eV, or 10% of r²SCAN+rVV10's value."}, {"quantity": "reaction energy with all the products on the surface, from the layer and the gas apart", "eV": {"r²SCAN+rVV10": 0.32, "optB88-vdW": 0.44, "rev-vdW-DF2": 0.59}, "agreement": "The slab's 3 methods with dispersion agree on the sign, and span 0.27 eV, or 84% of r²SCAN+rVV10's value."}], "states": [{"state": "the reaction's top", "energy_eV": 0.43, "lengths_Å": {"Mo159–Cl162": 3.57, "Cl162–Mo85": 2.43}, "height_of_its_Mo_above_the_undisturbed_layer's_highest_heavy_atom_Å": 1.5, "bonded_neighbours_Å": {"Mo85": "Cl162 2.43, 10 Mo at 2.56 to 3.15", "Mo159": "O161 1.70, O160 1.71, Cl163 2.31", "Cl162": "Mo85 2.43, Mo80 2.49, Mo74 2.65"}, "bader_charges_e": {"Mo85": 0.24, "Mo159": 2.04, "Cl162": -0.6}, "moments_muB": {"cell": 1.33, "Mo85": 0.0, "Mo159": 1.15, "Cl162": 0.02}, "work_function_eV": 4.24, "dipole_e_Å": 0.5}, {"state": "the products on the surface", "energy_eV": 0.32, "lengths_Å": {"Mo159–Cl162": 3.09, "Cl162–Mo85": 2.44}, "height_of_its_Mo_above_the_undisturbed_layer's_highest_heavy_atom_Å": 1.1, "bonded_neighbours_Å": {"Mo85": "Cl162 2.44, 10 Mo at 2.55 to 3.15", "Mo159": "O161 1.70, O160 1.70, H125 2.13, Cl163 2.30", "Cl162": "Mo85 2.44, Mo80 2.52, Mo74 2.66"}, "bader_charges_e": {"Mo85": 0.23, "Mo159": 2.16, "Cl162": -0.62}, "moments_muB": {"cell": 0.95, "Mo85": -0.01, "Mo159": 0.73, "Cl162": 0.03}, "work_function_eV": 4.04, "dipole_e_Å": 0.67}], "notes_on_the_results": {"doubts": ["Its saddle wasn't followed down to the reactants and the products."]}}, {"sort": "scission of its Mo–O bond", "equation": "MoO₂Cl₂ → MoOCl₂* + O*"}, {"sort": "an attack at the O that anchors the inhibitor, with a ligand going to the face's Mo", "equation": "[C₅H₇O₂]* + MoO₂Cl₂ → Cl* + [C₅H₇O₂]MoO₂Cl*", "outcome": "DFT converged a saddle. On the way in between the inhibitors, the potential found no hump that lay above both its own top of the reaction and a level 1.1 eV under the gas.", "doubts": ["Some of these results are doubtful; see the notes after them."], "values": [{"quantity": "energy of the saddle, from the layer and the gas apart", "eV": {"r²SCAN+rVV10": 0.64, "optB88-vdW": 0.7, "rev-vdW-DF2": 0.86}, "agreement": "The slab's 3 methods with dispersion agree on the sign, and span 0.22 eV, or 34% of r²SCAN+rVV10's value."}, {"quantity": "barrier, from the bound precursor to the saddle", "eV": {"r²SCAN+rVV10": 1.44, "optB88-vdW": 1.53, "rev-vdW-DF2": 1.53}, "agreement": "The slab's 3 methods with dispersion span 0.09 eV, or 6% of r²SCAN+rVV10's value."}, {"quantity": "reaction energy with all the products on the surface, from the layer and the gas apart", "eV": {"r²SCAN+rVV10": -0.43, "optB88-vdW": -0.53, "rev-vdW-DF2": -0.27}, "agreement": "The slab's 3 methods with dispersion agree on the sign, and span 0.26 eV, or 60% of r²SCAN+rVV10's value."}], "states": [{"state": "the reaction's top", "energy_eV": 0.64, "lengths_Å": {"Mo159–O105": 2.78, "Mo159–Cl162": 2.44, "Cl162–Mo85": 2.5, "O105–Mo85": 3.12}, "height_of_its_Mo_above_the_undisturbed_layer's_highest_heavy_atom_Å": 0.4, "bonded_neighbours_Å": {"Mo85": "Cl162 2.50, 10 Mo at 2.57 to 3.14", "O105": "C104 1.36, Mo88 2.33, Mo79 2.46", "Mo159": "O161 1.69, O160 1.69, Cl163 2.32, Cl162 2.44", "Cl162": "Mo159 2.44, Mo85 2.50, Mo74 2.87, Mo80 2.91"}, "bader_charges_e": {"Mo85": 0.18, "O105": -1.17, "Mo159": 2.32, "Cl162": -0.63}, "moments_muB": {"cell": 0.43, "Mo85": -0.02, "O105": 0.0, "Mo159": 0.31, "Cl162": 0.01}, "work_function_eV": 3.93, "dipole_e_Å": 0.77}, {"state": "the products on the surface", "energy_eV": -0.43, "lengths_Å": {"Mo159–O105": 1.98, "Mo159–Cl162": 3.71, "Cl162–Mo85": 2.39, "O105–Mo85": 4.03}, "height_of_its_Mo_above_the_undisturbed_layer's_highest_heavy_atom_Å": 1.3, "bonded_neighbours_Å": {"Mo85": "Cl162 2.39, 10 Mo at 2.57 to 3.15", "O105": "C104 1.30, Mo159 1.98", "Mo159": "O161 1.71, O160 1.71, O105 1.98, Cl163 2.31", "Cl162": "Mo85 2.39, Mo80 2.50, Mo74 2.60"}, "bader_charges_e": {"Mo85": 0.2, "O105": -1.21, "Mo159": 2.37, "Cl162": -0.58}, "moments_muB": {"cell": 1.28, "Mo85": 0.0, "O105": 0.02, "Mo159": 0.58, "Cl162": 0.0}, "work_function_eV": 4.32, "dipole_e_Å": 0.43}], "notes_on_the_results": {"doubts": ["Its saddle wasn't followed down to the reactants and the products."]}}], "rates": {"celsius": [250, 400, 550], "gas_pressure_Pa": 10, "log10_collisions_with_a_site_per_second": [4.2, 4.2, 4.1], "the_whole_molecule": {"vibrations": "estimated", "entropy_of_adsorption_J_per_mol_K_at_400_C_and_1_bar": -163, "desorption": {"log10_prefactor_per_second_at_400_C": 16.4, "arrhenius_activation_energy_eV_at_400_C": {"r²SCAN+rVV10": 0.65, "rev-vdW-DF2": 0.52, "optB88-vdW": 0.68}, "log10_rate_constant_per_second": {"r²SCAN+rVV10": [10.1, 11.6, 12.4], "rev-vdW-DF2": [11.4, 12.6, "at once"], "optB88-vdW": [9.8, 11.3, 12.2], "spread": [1.6, 1.3, null]}}, "log10_share_of_sites_taken_if_it_did_not_react": {"r²SCAN+rVV10": [-5.9, -7.4, -8.3], "rev-vdW-DF2": [-7.2, -8.4, -9.1], "optB88-vdW": [-5.6, -7.1, -8.1], "spread": [1.6, 1.3, 1.0]}}, "reactions": [{"equation": "MoO₂Cl₂ → MoO₂Cl* + Cl*", "note": "By r²SCAN+rVV10 at 250 °C its product mostly falls back, so its rate rests on the assumed further step, and would be higher if that is quicker.", "vibrations": "from the clean face and estimated", "over_its_transition_state_from_the_bound_molecule": {"log10_prefactor_per_second_at_400_C": 11.5, "log10_rate_constant_per_second": {"r²SCAN+rVV10": [-0.5, 2.1, 3.8], "rev-vdW-DF2": [-1.5, 1.3, 3.2], "optB88-vdW": [-1.7, 1.2, 3.1], "spread": [1.2, 0.9, 0.7]}}, "log10_rate_per_site_per_second_if_it_were_the_only_reaction": {"r²SCAN+rVV10": [-18.1, -17.3, -16.7], "rev-vdW-DF2": [-20.7, -19.3, -18.3], "optB88-vdW": [-19.2, -18.1, -17.4], "spread": [2.6, 2.0, 1.6]}}, {"equation": "MoO₂Cl₂ → MoOCl₂* + O*"}, {"equation": "[C₅H₇O₂]* + MoO₂Cl₂ → Cl* + [C₅H₇O₂]MoO₂Cl*, where the inhibitor's group is in square brackets", "note": "By r²SCAN+rVV10 at 250 °C its product mostly falls back, so its rate rests on the assumed further step, and would be higher if that is quicker.", "vibrations": "estimated", "over_its_transition_state_from_the_bound_molecule": {"log10_prefactor_per_second_at_400_C": 11.5, "log10_rate_constant_per_second": {"r²SCAN+rVV10": [-2.6, 0.5, 2.5], "rev-vdW-DF2": [-3.4, -0.1, 2.0], "optB88-vdW": [-3.5, -0.1, 2.0], "spread": [0.9, 0.6, 0.5]}}, "log10_rate_per_site_per_second_if_it_were_the_only_reaction": {"r²SCAN+rVV10": [-10.9, -11.7, -12.1], "rev-vdW-DF2": [-12.4, -12.8, -13.1], "optB88-vdW": [-10.0, -10.9, -11.5], "spread": [2.4, 1.9, 1.6]}}]}}, "on_the_layer_with_one_molecule_missing": {"the_layer_alone": {"room_above_the_roomiest_site_Å": 2.4, "work_function_eV": 3.4, "dipole_e_Å": 1.23}, "binding": {"value": {"quantity": "adsorption energy of the whole precursor, which is negative where it binds", "eV": {"r²SCAN+rVV10": -3.3, "optB88-vdW": -2.94, "rev-vdW-DF2": -2.8}, "agreement": "The slab's 3 methods with dispersion agree on the sign, and span 0.50 eV, or 15% of r²SCAN+rVV10's value."}, "held_by": "bonding of its Mo to the face's Mo, bonding of its O to the face's Mo and bonding of its Mo to an inhibitor's O", "shortest_distances_Å": {"its O to the face's Mo": 2.06, "its Mo to the face's Mo": 2.64}, "height_of_its_Mo_above_the_undisturbed_layer's_highest_heavy_atom_Å": -0.7, "bader_charge_of_the_bound_molecule_e": -1.47, "notes": ["optB88-vdW's values are less sure, since the program warned of the bound precursor and the layer alone (density in vacuum).", "rev-vdW-DF2's values are less sure, since the program warned of the bound precursor and the layer alone (density in vacuum)."]}, "reactions": [{"sort": "scission of its Mo–Cl bond", "equation": "MoO₂Cl₂ → MoO₂Cl* + Cl*"}, {"sort": "the reaction of a pose as DFT relaxed it", "equation": "MoO₂Cl₂ → its products* (Mo–Cl parted)", "outcome": "A pose that the learned potential had reached from the gas, with springs keeping the precursor whole, reacted as DFT relaxed it. No barrier before that pose was searched for.", "doubts": ["Some of these results are doubtful; see the notes after them."], "values": [{"quantity": "reaction energy with all the products on the surface, from the layer and the gas apart", "eV": {"r²SCAN+rVV10": -2.91, "optB88-vdW": -2.4, "rev-vdW-DF2": -2.22}, "agreement": "The slab's 3 methods with dispersion agree on the sign, and span 0.69 eV, or 24% of r²SCAN+rVV10's value."}], "notes": ["optB88-vdW's values are less sure, since the program warned of the products on the surface and the layer alone (density in vacuum).", "rev-vdW-DF2's values are less sure, since the program warned of the products on the surface and the layer alone (density in vacuum)."], "states": [{"state": "the products on the surface", "energy_eV": -2.91, "height_of_its_Mo_above_the_undisturbed_layer's_highest_heavy_atom_Å": 0.0, "bonded_neighbours_Å": {"Mo145": "O146 1.67, O147 2.01, O119 2.17, Cl149 2.32, Mo73 3.35"}, "bader_charges_e": {"Mo145": 1.98}, "moments_muB": {"cell": 1.94, "Mo145": 1.64}, "work_function_eV": 4.07, "dipole_e_Å": 0.65}], "positions_Å": {"the products on the surface": "Mo69 3.79 8.66 12.57; Mo70 3.51 5.86 12.73; Mo72 1.52 10.81 12.62; Mo73 1.02 8.10 12.77; Mo77 -1.15 10.27 12.60; O119 0.61 6.51 14.52; Mo145 2.09 7.37 15.86; O146 2.15 8.74 16.81; O147 2.75 7.60 13.98; Cl148 0.34 9.85 14.64; Cl149 2.34 5.60 17.34"}, "notes_on_the_results": {"doubts": ["The program warned of the electronic state or energy of the products on the surface (density in vacuum)."]}}], "not_searched": ["No further reaction was searched, since in the learned potential the precursor reacts freely with the face itself."], "rates": {"celsius": [250, 400, 550], "gas_pressure_Pa": 10, "log10_collisions_with_a_site_per_second": [4.2, 4.2, 4.1], "the_whole_molecule": {"vibrations": "estimated", "entropy_of_adsorption_J_per_mol_K_at_400_C_and_1_bar": -196, "desorption": {"log10_prefactor_per_second_at_400_C": 18.2, "arrhenius_activation_energy_eV_at_400_C": {"r²SCAN+rVV10": 3.18, "rev-vdW-DF2": 2.69, "optB88-vdW": 2.82}, "log10_rate_constant_per_second": {"r²SCAN+rVV10": [-12.5, -5.7, -1.3], "rev-vdW-DF2": [-7.8, -2.0, 1.7], "optB88-vdW": [-9.1, -3.0, 0.9], "spread": [4.7, 3.7, 3.0]}}, "log10_share_of_sites_taken_if_it_did_not_react": {"r²SCAN+rVV10": [0.0, 0.0, 0.0], "rev-vdW-DF2": [0.0, 0.0, 0.0], "optB88-vdW": [0.0, 0.0, 0.0], "spread": [0.0, 0.0, 0.0]}}, "reactions": [{"equation": "MoO₂Cl₂ → MoO₂Cl* + Cl*"}, {"equation": "MoO₂Cl₂ → its products* (Mo–Cl parted)", "note": "No barrier was found on the path to its product. By r²SCAN+rVV10 at 250 °C its product mostly falls back, so its rate rests on the assumed further step, and would be higher if that is quicker.", "vibrations": "estimated", "log10_rate_of_first_reaching_its_product_per_site_per_second": {"r²SCAN+rVV10": [4.2, 4.2, 4.1], "rev-vdW-DF2": [4.2, 4.2, 4.1], "optB88-vdW": [4.2, 4.2, 4.1], "spread": [0.0, 0.0, 0.0]}, "log10_rate_per_site_per_second_if_it_were_the_only_reaction": {"r²SCAN+rVV10": [-3.7, -2.9, -2.4], "rev-vdW-DF2": [-5.6, -4.4, -3.6], "optB88-vdW": [-5.2, -4.0, -3.3], "spread": [1.9, 1.5, 1.2]}}]}}, "run_times": ["annealing of the layer with the learned potential PET-MAD and D3(BJ), 2 runs (144 to 158 atoms): 335 to 1,003 s each on 16 vCPUs (AMD EPYC).", "search for the precursor's poses on the layer with the learned potential PET-MAD and D3(BJ), 2 runs (149 to 163 atoms): 909 to 1,142 s each on 16 vCPUs (AMD EPYC).", "search for the precursor's reaction in the layer with the learned potential PET-MAD and D3(BJ), 4 runs (149 to 163 atoms): 2,632 to 4,998 s each on 16 vCPUs (AMD EPYC).", "r²SCAN+rVV10 relaxation of a molecule in the DFT code, with the learned potential PET-MAD choosing the steps (5 atoms): 22 s on 8 vCPUs (AMD EPYC).", "r²SCAN+rVV10 single point of a molecule in the DFT code, with a search for lower electronic states (5 atoms): 33 s on 8 vCPUs (AMD EPYC).", "r²SCAN+rVV10 relaxation, with the learned potential PET-MAD choosing the steps, 15 runs (144 to 163 atoms): 134 to 1,745 s each on 16 vCPUs (AMD EPYC, Intel Xeon).", "anneals by molecular dynamics, and relaxations with a learned potential, and not DFT, 8 runs (149 to 163 atoms): 80 to 259 s each on one shared H100.", "r²SCAN+rVV10 single point, with a search for lower electronic states, 14 runs (144 to 163 atoms): 1,204 to 6,373 s each on 16 vCPUs (AMD EPYC, Intel Xeon).", "r²SCAN+rVV10 relaxation, with the learned potential PET-MAD choosing the steps, 5 runs (149 to 163 atoms): 550 to 1,616 s each on 32 vCPUs (AMD EPYC, Intel Xeon).", "r²SCAN+rVV10 single point, with a search for lower electronic states, 7 runs (149 to 163 atoms): 448 to 1,433 s each on 32 vCPUs (AMD EPYC, Intel Xeon).", "r²SCAN+rVV10 search for a saddle in the DFT code, with the learned potential PET-MAD choosing the steps, 7 runs (149 to 163 atoms): 1,057 to 4,094 s each on 16 vCPUs (AMD EPYC, Intel Xeon).", "r²SCAN+rVV10 search for a saddle in the DFT code, with the learned potential PET-MAD choosing the steps (163 atoms): 4,536 s on 32 vCPUs (Intel Xeon).", "r²SCAN+rVV10 held relaxation, with the learned potential PET-MAD choosing the steps (163 atoms): 605 s on 16 vCPUs (AMD EPYC).", "r²SCAN+rVV10 held relaxation, with the learned potential PET-MAD choosing the steps (163 atoms): 1,397 s on 32 vCPUs (AMD EPYC).", "rev-vdW-DF2 single point, with a search for lower electronic states, 6 runs (144 to 163 atoms): 567 to 1,017 s each on 16 vCPUs (AMD EPYC, Intel Xeon).", "optB88-vdW single point, with a search for lower electronic states, 6 runs (144 to 163 atoms): 669 to 1,290 s each on 16 vCPUs (AMD EPYC).", "rev-vdW-DF2 single point of a molecule in the DFT code, with a search for lower electronic states (5 atoms): 16 s on 8 vCPUs (AMD EPYC).", "optB88-vdW single point of a molecule in the DFT code, with a search for lower electronic states (5 atoms): 15 s on 8 vCPUs (AMD EPYC).", "rev-vdW-DF2 single point, with a search for lower electronic states, 8 runs (149 to 163 atoms): 316 to 728 s each on 32 vCPUs (AMD EPYC, Intel Xeon).", "optB88-vdW single point, with a search for lower electronic states, 8 runs (149 to 163 atoms): 385 to 1,129 s each on 32 vCPUs (AMD EPYC, Intel Xeon)."]}